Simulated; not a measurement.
{"formula": "SrGa2S4", "space_group": "Fddd", "property": "dielectric response", "method": {"name": "r²SCAN perturbation theory, at 0 K", "program": "dft", "known_error": "In our tests against measurements, in r²SCAN, electronic permittivities of main-group and closed-shell compounds were typically 4% too high (65 crystals), and static ones under 20 were 4% off (85, mostly measured at room temperature)."}, "notes": ["The indices and the reflectance, at normal incidence, hold well below the gap and above the vibrations, and the polarisability is by Clausius and Mossotti's relation. A single permittivity is a mean over directions, and the single index and the reflectance follow from the mean electronic permittivity. The principal indices are listed lowest first, and the birefringence is their spread.", "Tensors have x along a and y in the plane of a and b, and a Born tensor is that of the atom at its site's listed position, with a row for each direction of the field. An element's sites are numbered in the structure's order.", "The listed frequencies are harmonic, at Γ and transverse, with each degenerate set given once. Stability away from Γ wasn't calculated.", "The remaining notes are on the crystal's structure and ground state.", "The gap in r²SCAN is typically 20 to 30% too narrow, by our tests."], "caution": "Some of these results are doubtful; see the notes after them.", "structure": {"origin_choice": 2, "cell": {"a": 12.257, "b": 20.592, "c": 21.041}, "sites": [["Sr", "8a", 0.125, 0.125, 0.125], ["Sr", "8b", 0.125, 0.125, 0.625], ["Sr", "16g", 0.125, 0.125, 0.3733], ["Ga", "32h", 0.0858, 0.3037, 0.2498], ["Ga", "32h", 0.1235, 0.2627, 0.7505], ["S", "32h", 0.0011, 0, 0.9182], ["S", "32h", 0.0012, 0.2503, 0.6685], ["S", "32h", 0.0062, 0.3451, 0.499], ["S", "32h", 0.0149, 0.0773, 0.751]], "relaxed_in": "r²SCAN", "starting_structure": "a calculated one from the Materials Project"}, "values": {"static_permittivity": 8.69, "electronic_permittivity": 4.83, "ionic_permittivity": 3.86, "refractive_index": 2.2, "principal_refractive_indices": [2.081, 2.208, 2.299], "birefringence": 0.218, "reflectance_below_the_gap": 0.14, "electronic_polarisability_Å3_per_formula_unit": 22.2, "static_permittivity_tensor": [[9.3, 0, 0], [0, 9.13, 0], [0, 0, 7.64]], "electronic_permittivity_tensor": [[5.28, 0, 0], [0, 4.88, 0], [0, 0, 4.33]], "born_charges_e": [{"site": "Sr1", "mean": 2.53, "tensor": [[2.32, 0, 0], [0, 2.48, 0], [0, 0, 2.8]]}, {"site": "Sr2", "mean": 2.55, "tensor": [[1.95, 0, 0], [0, 2.82, 0], [0, 0, 2.87]]}, {"site": "Sr3", "mean": 2.54, "tensor": [[2.14, 0.05, 0], [-0.24, 2.65, 0], [0, 0, 2.84]]}, {"site": "Ga1", "mean": 2.52, "tensor": [[3.05, 0.63, 0.03], [-0.1, 2.81, 0.05], [-0.01, 0.02, 1.71]]}, {"site": "Ga2", "mean": 2.59, "tensor": [[3.14, -0.15, -0.02], [0.47, 2.67, -0.03], [0, -0.01, 1.95]]}, {"site": "S1", "mean": -1.88, "tensor": [[-1.63, 0.32, 0.07], [0.16, -2.13, -0.04], [0.05, -0.01, -1.87]]}, {"site": "S2", "mean": -1.88, "tensor": [[-2.13, 0.23, 0.07], [0.09, -1.6, 0.04], [0.05, 0, -1.9]]}, {"site": "S3", "mean": -1.94, "tensor": [[-1.87, 0.22, 0], [0.17, -2.61, -0.03], [-0.01, -0.01, -1.32]]}, {"site": "S4", "mean": -1.96, "tensor": [[-2.69, 0.21, 0], [0.24, -1.79, 0.01], [0, 0, -1.41]]}], "infrared_active_frequencies_cm-1": [57, 66, 69, 71, 73, 74, 75, 79, 79, 80, 83, 87, 91, 92, 93, 103, 108, 110, 112, 118, 120, 127, 130, 140, 142, 143, 170, 172, 173, 178, 182, 193, 205, 206, 208, 208, 209, 213, 268, 268, 285, 288, 290, 300, 315, 316, 326, 327, 328, 330, 333, 335, 352, 352, 354, 361, 371, 371, 377, 377, 387, 389], "permittivity_that_each_adds": [0.01, 0.0, 0.0, 0.0, 0.0, 0.0, 0.0, 0.02, 0.0, 0.0, 0.0, 0.0, 0.13, 0.19, 0.0, 0.09, 0.03, 0.32, 0.11, 0.01, 0.0, 0.0, 0.0, 0.05, 0.1, 0.0, 0.0, 0.0, 0.02, 0.0, 0.0, 0.44, 0.0, 0.08, 0.11, 0.11, 0.0, 0.49, 0.04, 0.11, 0.0, 0.0, 0.27, 0.11, 0.11, 0.11, 0.0, 0.13, 0.08, 0.06, 0.0, 0.21, 0.01, 0.01, 0.0, 0.0, 0.15, 0.0, 0.03, 0.09, 0.0, 0.0], "other_optical_frequencies_cm-1": [67, 68, 69, 71, 75, 78, 79, 79, 79, 80, 81, 82, 84, 90, 91, 91, 96, 104, 104, 106, 106, 108, 108, 110, 112, 118, 119, 123, 125, 129, 132, 134, 136, 148, 149, 152, 153, 155, 162, 164, 165, 172, 172, 174, 177, 177, 178, 178, 181, 182, 186, 187, 189, 190, 191, 193, 195, 196, 198, 201, 204, 209, 213, 278, 279, 282, 285, 287, 291, 292, 292, 293, 296, 298, 301, 308, 308, 309, 309, 329, 335, 336, 336, 353, 355, 355, 355, 358, 359, 360, 361, 362, 367, 387, 389, 392, 393, 394, 395, 399, 401, 408, 408], "highest_polar_longitudinal_frequency_cm-1": 407}, "measured": ["Measured: static permittivity 14 (orthorhombic)."], "ground_state": {"method": "r²SCAN", "program": "dft", "energy_above_hull_meV_per_atom": 0, "magnetic_order": "none"}, "notes_on_the_results": {"notes": ["The k-mesh may be coarse for the vibrations. It wasn't refined further, since a small error in their forces would change the static permittivity by under 4%.", "Of the 3.86 that the ions add to the mean permittivity, 0.49 comes from the vibration at 213 cm⁻¹ (kinetic energy 77% S and 16% Ga), 0.44 from that at 193 cm⁻¹ (83% S and 12% Sr) and 0.32 from that at 110 cm⁻¹ (61% Sr, 25% Ga and 14% S). The lowest vibration that adds 0.1 or more is at 91 cm⁻¹ (38% Sr, 32% S and 30% Ga), and adds 0.13. The polar vibrations' mean frequency, weighted by what each adds and taken over inverse squares, is 166 cm⁻¹. That leaves out those under 91 cm⁻¹, which together add only 0.04.", "The lowest optical vibration's kinetic energy is 58% Ga and 39% S, and the highest one's 71% S and 29% Ga.", "The structure's symmetry forbids piezoelectricity."]}, "run_times": {"this_property": ["r²SCAN DFPT Γ-point phonons, permittivity and Born charges with their ground state (56 atoms, 2×2×2 k-mesh, further k-points of its own for the field's response): 8.0 min on 16 vCPUs (Intel Xeon)."]}}